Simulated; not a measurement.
{"formula": "ZnP2", "space_group": "P2_1/c", "property": "Seebeck coefficient against doping and temperature", "of": {"carriers": "holes"}, "method": {"name": "Boltzmann equation at a constant relaxation time, on r²SCAN's bands with spin–orbit coupling", "program": "The DFT code and BoltzTraP2 26.3.1", "known_error": "In our tests on 18 doped crystals with gaps under 1 eV in r²SCAN, it missed 76 measured coefficients by 24 μV/K in the median, and nine in ten by under 100. Our checks add no k-points between the lines that a note describes, so a value can occasionally be off by several times what they show, above all where many bands cross near an edge, as in a supercell."}, "notes": ["Each mass is that of one parabolic band with as many holes and the same conductivity or Seebeck coefficient. Those are of the holes alone, and count the undoped crystal's own among them.", "While one sign of carrier conducts, the coefficient depends on how the relaxation time changes with energy, and not on its length. The second set of values has scattering in proportion to the density of states, which in doped crystals missed measurements by more, nearly always falling short, and sometimes had the wrong sign.", "The highest power factor is sought among the dopings of 10¹⁷ to 10²¹ per cm³ that give the coefficient the carriers' own sign, and leave the Fermi level within 0.5 eV of the gap.", "Doping only moves the Fermi level in the static crystal's bands, which is crude at 10²¹ per cm³. Phonon drag and polarons are left out, and whether the crystal can be so doped or so heated isn't calculated."], "caution": "Some of these results are doubtful; see the notes after them.", "structure": {"cell": {"a": 8.811, "b": 7.264, "c": 7.533, "beta": 102.34}, "sites": [["Zn", "4e", 0.082, 0.2471, 0.3945], ["Zn", "4e", 0.3923, 0.5962, 0.2243], ["P", "4e", 0.0766, 0.744, 0.8948], ["P", "4e", 0.2351, 0.5191, 0.44], ["P", "4e", 0.242, 0.5157, 0.9282], ["P", "4e", 0.3756, 0.573, 0.7165]], "relaxed_in": "r²SCAN", "starting_structure": "a calculated one from the Materials Project"}, "values": {"net_doping_per_cm3": [1e+18, 1e+19, 1e+20, 1e+21], "seebeck_coefficient_microvolt_per_K": {"300 K": [502, 306, 124, 33], "600 K": [587, 390, 200, 64], "900 K": [526, 442, 251, 92]}, "seebeck_coefficient_with_scattering_by_density_of_states_microvolt_per_K": {"300 K": [469, 272, 91, 6], "600 K": [540, 342, 149, 22], "900 K": [471, 386, 194, 49]}, "seebeck_coefficient_by_axis_microvolt_per_K": {"best conducting": {"300 K": [503, 306, 125, 36], "600 K": [590, 392, 203, 68], "900 K": [522, 446, 255, 96]}, "second": {"300 K": [496, 298, 114, -10], "600 K": [564, 366, 172, 5], "900 K": [552, 405, 209, 39]}, "third": {"300 K": [549, 350, 156, 46], "600 K": [629, 431, 236, 77], "900 K": [522, 477, 283, 105]}}, "conductivity_over_relaxation_time_1e18_per_ohm_m_s": {"300 K": [0.065, 0.65, 6.1, 39], "600 K": [0.057, 0.57, 5.4, 37], "900 K": [0.058, 0.49, 4.7, 35]}, "conductivity_over_relaxation_time_by_axis_1e18_per_ohm_m_s": {"best conducting": {"300 K": [0.16, 1.6, 15, 100], "600 K": [0.14, 1.4, 14, 99], "900 K": [0.15, 1.2, 12, 93]}, "second": {"300 K": [0.031, 0.31, 2.8, 8.9], "600 K": [0.025, 0.24, 2.2, 8.2], "900 K": [0.021, 0.18, 1.7, 7.5]}, "third": {"300 K": [0.0039, 0.04, 0.48, 5.6], "600 K": [0.0048, 0.049, 0.51, 5.2], "900 K": [0.0061, 0.051, 0.51, 4.8]}}, "undoped_seebeck_coefficient_microvolt_per_K": {"600 K": 12, "900 K": 7}, "undoped_seebeck_coefficient_with_scattering_by_density_of_states_microvolt_per_K": {"600 K": -165, "900 K": -7}, "undoped_seebeck_coefficient_by_axis_microvolt_per_K": {"best conducting": {"600 K": -14, "900 K": -20}, "second": {"600 K": 357, "900 K": 306}, "third": {"600 K": -334, "900 K": -80}}, "undoped_conductivity_over_relaxation_time_1e18_per_ohm_m_s": {"600 K": 0.00068, "900 K": 0.03}, "undoped_conductivity_over_relaxation_time_by_axis_1e18_per_ohm_m_s": {"best conducting": {"600 K": 0.0017, "900 K": 0.078}, "second": {"600 K": 0.00022, "900 K": 0.008}, "third": {"600 K": 9.2e-05, "900 K": 0.0037}}, "undoped_carriers_of_each_sign_per_cm3": {"600 K": 6100000000000000.0, "900 K": 3.1e+17}, "fermi_level_below_the_valence_band_top_eV": {"300 K": [-0.09, -0.03, 0.06, 0.27], "600 K": [-0.23, -0.11, 0.02, 0.26], "900 K": [-0.4, -0.22, -0.03, 0.24]}, "conductivity_mass_in_electron_masses": {"300 K": [0.43, 0.44, 0.46, 0.71], "600 K": [0.49, 0.5, 0.52, 0.76], "900 K": [0.57, 0.57, 0.59, 0.8]}, "seebeck_mass_in_electron_masses": {"300 K": [1.1, 1.1, 1.0, 1.1], "600 K": [1.0, 1.0, 1.0, 1.1], "900 K": [1.1, 1.1, 1.1, 1.1]}, "highest_power_factor_over_relaxation_time_1e10_W_per_m_K2_s": {"300 K": 9.7, "600 K": 23, "900 K": 37}, "doping_at_that_power_factor_per_cm3": {"300 K": 7e+19, "600 K": 2e+20, "900 K": 3e+20}, "seebeck_coefficient_at_that_power_factor_microvolt_per_K": {"300 K": 154, "600 K": 152, "900 K": 158}, "gap_of_these_bands_eV": 0.97}, "ground_state": {"method": "r²SCAN", "program": "dft", "energy_above_hull_meV_per_atom": 0, "magnetic_order": "none"}, "notes_on_the_results": {"notes": ["The undoped crystal's own electrons and holes change the coefficient by 10 μV/K or more up to 10¹⁸ per cm³ at 900 K, and the second set's often at heavier doping and lower temperature too. Those values hang on the gap, and on giving electrons and holes the same relaxation time. r²SCAN usually makes a gap too narrow. HSE06 gives these bands a gap of 1.45 eV.", "The bands have a gap of 0.97 eV, against a gap of 0.97 eV without spin–orbit coupling.", "Within 0.3 eV of their top, the valence bands have maxima at Γ (one valley).", "The sums count the calculated bands' states within 1.2 eV of the band edges, with BoltzTraP2's limit on the Fermi function's argument (fd._FD_XMAX) set to 60. For the second set, our script finds the mean squared velocity at each energy in bins of 0.005 meV, on up to eight randomly shifted k-meshes.", "BoltzTraP2 interpolated the bands from 565 k-points that symmetry leaves distinct, and misses further points near the edges by about 1 meV. The crystal's lattice planes lie up to 8.6 Å apart, so each k-point near a band edge was put on a line of 12 across the zone, at right angles to those planes. As a check, the sums were repeated with lines of half as many, and with a Fourier series that is smoother from one line to the next, each time with other random shifts. That changes the given tables of Seebeck coefficients and conductivities by 3% or less, with a coefficient's size taken as at least 86 μV/K and at most 500.", "The undoped values hang on the gap, and the coefficient above all on the assumption that electrons and holes have the same relaxation time. At 600 and 900 K the two sets disagree even in its sign, so the bands alone don't settle it. At 600 K they hold only for a perfect crystal, since a real one's defects can outnumber so few carriers. At 300 K so few carriers cross the gap that they aren't given.", "The values without an axis are for grains of all orientations side by side. In so low a symmetry the axes are the conductivity's principal ones, which are found anew at each doping and temperature. It can conduct under 5% as well along the third as it does at best, so the coefficient there is of little use, and a few carriers of the other sign can set it.", "The remaining notes are on the crystal's structure and ground state.", "At its size, the gap in r²SCAN is typically 20 to 40% too narrow, by our tests, and can be under half the real one."]}, "run_times": {"this_property": ["r²SCAN+SOC single point with band energies, 6 runs (24 atoms, 40 k-points): from 46 s (bands at 32 k-points) to 3.4 min (bands at 115 k-points) on 16 vCPUs, summing to 12 min.", "BoltzTraP2, band interpolation and Boltzmann transport, 3 runs (24 atoms, 10 bands): from 10 s to 14 s (both of those: 565 irreducible k-points) on 4 vCPUs (AMD EPYC), summing to 38 s.", "BoltzTraP2, band interpolation and search for valleys (24 atoms, 10 bands, 342 irreducible k-points): 4 s on 4 vCPUs (AMD EPYC).", "Together these used 3.2 vCPU-hours."]}}